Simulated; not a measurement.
{"formula": "MgCd4S5", "space_group": "R3m", "property": "piezoelectric response", "method": {"name": "r²SCAN+rVV10, from the Berry phases and stresses of strained cells, the Born charges and the vibrations at Γ, at 0 K, with the response to a field in r²SCAN", "program": "dft", "known_error": "In our tests of r²SCAN on three crystals like wurtzite, d₃₃ was 2 to 20% from the measured one, and a soft crystal's coefficients, or those whose electrons' and atoms' parts largely cancel, can be much further off."}, "notes": ["The coefficients are the independent ones of one domain, in Voigt's notation, with x along a and y in the plane of a and b. e is for a held strain, and d for a free crystal.", "The remaining notes are on the crystal's structure and ground state.", "The gap in r²SCAN+rVV10 is typically 20 to 30% too narrow, by our tests."], "structure": {"cell": {"a": 4.108, "c": 50.327}, "sites": [["Mg", "3a", 0, 0, 0], ["Cd", "3a", 0, 0, 0.2], ["Cd", "3a", 0, 0, 0.398], ["Cd", "3a", 0, 0, 0.6008], ["Cd", "3a", 0, 0, 0.7991], ["S", "3a", 0, 0, 0.1497], ["S", "3a", 0, 0, 0.3476], ["S", "3a", 0, 0, 0.5506], ["S", "3a", 0, 0, 0.7488], ["S", "3a", 0, 0, 0.9516]], "relaxed_in": "r²SCAN+rVV10", "starting_structure": "a calculated one from the Alexandria database"}, "values": {"largest_longitudinal_e_C_per_m2": 0.4, "largest_longitudinal_d_pC_per_N": 7.7, "largest_shear_d_pC_per_N": 13.3, "size_of_hydrostatic_d_pC_per_N": 0.0, "largest_longitudinal_g_mV_m_per_N": 99.9, "largest_thickness_coupling_k2_percent": 2.2, "largest_shear_thickness_coupling_k2_percent": 5.9, "largest_clamped_film_e31f_C_per_m2": 0.39, "largest_harvesting_figure_GPa": 2.0, "e_C_per_m2": {"e15": 0.19, "e22": 0.28, "e31": 0.19, "e33": -0.4}, "d_pC_per_N": {"d15": 6.8, "d22": 5.7, "d31": 3.8, "d33": -7.7}, "elastic_constants_GPa": {"C11": 90.7, "C12": 50.9, "C13": 45.6, "C33": 97.4, "C44": 14.3, "C14": -7.8}}, "ground_state": {"method": "r²SCAN+rVV10", "program": "dft", "energy_above_hull_meV_per_atom": 16, "magnetic_order": "none"}, "notes_on_the_results": {"notes": ["The longitudinal e is largest in size along c, at −0.40 C/m². Of that, +0.64 comes from the electrons with the atoms held, and −1.04 from the atoms' shifts, to which the vibration at 254 cm⁻¹ (76% S and 16% Cd, by kinetic energy) gives −0.82.", "A plate's most nearly longitudinal thickness vibration has a coupling k² of up to 2.2%, with the plate's normal along c. Along it, the static permittivity with the cell held is 8.2, and the stiffness against stretching is 97 GPa. A shear thickness vibration's k² is up to 5.9%, with the normal along (x, y, z) = (0.00, 0.58, 0.81).", "In a film that its substrate holds in the plane, the transverse coefficient e₃₁,f, which is the charge on its faces for a stretch in the plane, is up to 0.39 C/m² in size, with the film's normal along (x, y, z) = (0.00, 0.94, 0.34). The harvesting figure e₃₁,f²/ε is up to 2.0 GPa, with the normal along (x, y, z) = (0.00, 0.94, 0.34), where the film's relative permittivity is 8.5.", "In size, the largest longitudinal d is 7.7 pC/N, along c. The largest voltage coefficient g of a plate with electrodes on its faces, which is d over the free crystal's permittivity, both along its normal, is 99.9 mV m/N, along c. The largest shear coefficient of any cut is 13.3 pC/N in size, with the field along a, and the shear in a plane that contains the field. The hydrostatic coefficient, which is the polarisation that an equal pressure on all sides gives, is 0.0 pC/N in size. For a field along the polar axis, in whichever sense gives the larger result, the least of the three principal strain coefficients is −3.8 pC/N."]}, "run_times": {"this_property": ["r²SCAN+rVV10 finite-difference Γ-point phonons with their ground state (10 atoms, 100 k-points): 7.1 min on 16 vCPUs (AMD EPYC).", "r²SCAN DFPT permittivity and Born charges with their ground state (10 atoms, 100 k-points, 240-point k-mesh for the field's response in a reduced basis): 2.9 min on 16 vCPUs (AMD EPYC).", "r²SCAN+rVV10 single point with Berry-phase polarisation, 5 runs (10 atoms, 8×8×8 k-mesh): 28 s to 1.7 min each on 16 vCPUs, summing to 5.3 min.", "Together these used 4.1 vCPU-hours."]}}